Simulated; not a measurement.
{"formula": "Ba2Ge", "space_group": "Pnma", "property": "Bader charges", "method": {"name": "r²SCAN, with Bader's analysis of the density", "program": "our DFT code", "known_error": "In our tests on over 100 crystals, our DFT code's and VASP's mean charges of an element differed by 0.01 e in the median, and by about 0.3 e at most, in perchlorates, where our DFT code's match a calculation with all the electrons."}, "notes": ["Sites are numbered by element in the order of the structure's list, and are given only where an element's atoms differ by 0.05 e or more.", "A Bader charge is not an oxidation state: in a salt it's usually smaller, and in an alloy it also counts how the atoms share the space.", "Our own script averages the atoms' charges, and gives any maximum of the density on a bond between two like atoms of a non-metal or metalloid to those atoms."], "caution": "The crystal's structure or ground state is in some doubt; see the notes after the results.", "structure": {"cell": {"a": 8.485, "b": 5.443, "c": 10.143}, "sites": [["Ba", "4c", 0.0174, 0.25, 0.1717], ["Ba", "4c", 0.1466, 0.25, 0.5846], ["Ge", "4c", 0.2491, 0.25, 0.9017]], "relaxed_in": "r²SCAN", "starting_structure": "a measured one from the Crystallography Open Database"}, "values": {"mean_charges_e": {"Ba": 1.08, "Ge": -2.17}, "charges_of_unlike_sites_e": {"Ba1": 1.11, "Ba2": 1.06}, "mean_basin_volumes_Å3": {"Ba": 33.0, "Ge": 51.0}}, "ground_state": {"method": "r²SCAN", "program": "our DFT code", "energy_above_hull_meV_per_atom": 0, "magnetic_order": "none"}, "notes_on_the_results": {"notes": ["The remaining notes are on the crystal's structure and ground state.", "In r²SCAN, a gap as narrow as this crystal's is often half the real one, or less."]}, "run_times": {"this_property": ["Our DFT code, r²SCAN single point with Bader charges (12 atoms, 90 k-points): 22 s on 4 vCPUs (AMD EPYC)."]}}